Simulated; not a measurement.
{"formula": "ScAsO4", "space_group": "I4_1/amd", "property": "electric field gradients and quadrupole couplings", "method": {"name": "r²SCAN", "program": "dft", "known_error": "In our tests on 74 crystals, 83 quadrupole couplings of various elements lay typically 10% from the measured ones, and within 25% four times in five, though small ones can be far off."}, "notes": ["The gradients are for atoms at rest. Vzz is the tensor's principal value of largest size. A coupling is the size of eQVzz/h, for the isotope's tabulated quadrupole moment Q (Stone, IAEA, INDC(NDS)-0833, 2021).", "The remaining notes are on the crystal's structure and ground state.", "The gap in r²SCAN is typically 20 to 30% too narrow, by our tests."], "values": {"sites": {"Sc": {"Vzz_1e21_V_per_m2": 1.77, "asymmetry": 0.0, "isotope": "45Sc", "quadrupole_coupling_size_MHz": 9.41, "highest_NQR_line_MHz": 2.02}, "As": {"Vzz_1e21_V_per_m2": -3.69, "asymmetry": 0.0, "Vzz_axis": "along c", "isotope": "75As", "quadrupole_coupling_size_MHz": 27.8, "highest_NQR_line_MHz": 13.9}, "O": {"Vzz_1e21_V_per_m2": 12.6, "asymmetry": 0.22, "isotope": "17O", "quadrupole_coupling_size_MHz": 7.83, "highest_NQR_line_MHz": 2.33}}}, "structure": {"origin_choice": 2, "cell": {"a": 6.726, "c": 6.119}, "sites": [["Sc", "4a", 0, 0.75, 0.125], ["As", "4b", 0, 0.25, 0.375], ["O", "16h", 0, 0.0632, 0.1917]], "relaxed_in": "r²SCAN", "starting_structure": "a calculated one from the Materials Project"}, "ground_state": {"method": "r²SCAN", "program": "dft", "energy_above_hull_meV_per_atom": 0, "magnetic_order": "none"}, "notes_on_the_results": {"notes": ["By Löwdin's projections, As's p orbital along the axis of Vzz holds 0.65 electrons, and the two across it 0.68 each on average. These counts move charge from anions to cations, so they compare only between sites with like neighbours, and to about 0.03 electron. So small an imbalance says little about the gradient."]}, "run_times": {"this_property": ["r²SCAN single point with electric field gradients (12 atoms, 256 k-points): 7 s on 4 vCPUs (AMD EPYC).", "r²SCAN single point (12 atoms, 256 k-points): 5 s on 4 vCPUs (AMD EPYC).", "Together these used 48 vCPU-seconds."]}}